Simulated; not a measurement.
{"formula": "C12H24Cl4CuN6O8S2", "space_group": "P-1", "property": "orbital make-up of the electronic states", "method": {"name": "r²SCAN+rVV10, with Löwdin's projections of the states", "program": "our DFT code", "known_error": "In our tests on 61 crystals, our DFT code and VASP agreed within 0.05 eV on a centre and 1 point on a share nine times in ten, but another choice of orbitals often changes a share by 10 to 60% of itself, and typically moves a centre by 0.1 eV, or by 0.3 for an early metal's d and 0.7 for a metal's p."}, "notes": ["Our DFT code projects the states on free atoms' orbitals, made orthogonal by Löwdin's method, and our own script averages over energy, so counts and shares are approximate.", "A shell's centre is the mean energy of the middle 80% of its filled states, over all its element's atoms, and its marks are the means around their 10% and 90% points. Its count includes its share of the bonds, so a formally empty shell has one too.", "What a shell has below the lowest energy that is counted, as in the 2s bands of N, O and F, is left out, so its count can be short.", "Energies are from the valence-band top, and states are counted down to −12 eV. A shell may have gaps between its marks, so its centre is a mean and needn't be a level. Weight in a distant band can pull a mark far out, and the centre too.", "The shares of the highest filled and the lowest empty state are means over any states that are degenerate with them. Those within 0.3 eV can differ, since a flatter band nearby can outweigh that state.", "The rest of the states lies in shells that aren't named, such as most elements' outer s, or in no orbital, as between the atoms. Most metals' empty p shells aren't projected on, so their neighbours' counts and shares take in part of that weight.", "The remaining notes are on the crystal's structure and ground state.", "Without a U, the gap in r²SCAN+rVV10 of a compound with moments on an open d shell can be several times too narrow.", "r²SCAN+rVV10 can choose the wrong magnetic order, or give one to a crystal that really has none."], "caution": "The crystal's structure or ground state is in some doubt; see the notes after the results.", "structure": {"cell": {"a": 7.261, "b": 7.187, "c": 12.534, "alpha": 97.1, "beta": 93.88, "gamma": 118.1}, "sites": [["N", "2i", 0.1009, 0.2879, 0.9526], ["N", "2i", 0.3055, 0.0899, 0.0464], ["N", "2i", 0.3734, 0.1925, 0.3215], ["H", "2i", -0.0094, 0.297, 0.902], ["H", "2i", 0.0425, 0.3375, 0.1926], ["H", "2i", 0.1394, 0.8896, 0.7978], ["H", "2i", 0.1414, 0.4002, 0.0207], ["H", "2i", 0.1176, 0.1898, 0.4632], ["H", "2i", 0.2328, 0.3332, 0.9155], ["H", "2i", 0.1868, 0.6806, 0.3705], ["H", "2i", 0.2425, 0.1914, 0.2866], ["H", "2i", 0.3394, 0.0017, 0.0939], ["H", "2i", 0.3759, 0.2444, 0.0872], ["H", "2i", 0.374, 0.0907, 0.9778], ["H", "2i", 0.4916, 0.2203, 0.2774], ["Cu", "1a", 0, 0, 0], ["C", "2i", 0.2701, 0.2169, 0.4987], ["C", "2i", 0.3149, 0.2421, 0.6099], ["C", "2i", 0.3392, 0.7085, 0.4064], ["C", "2i", 0.3836, 0.7337, 0.5176], ["C", "2i", 0.4192, 0.2257, 0.4307], ["C", "2i", 0.49, 0.7214, 0.3401], ["O", "2i", -0.0075, 0.8112, 0.8085], ["O", "2i", 0.2037, 0.6284, 0.1781], ["O", "2i", 0.444, 0.0827, 0.8271], ["O", "2i", 0.4863, 0.5485, 0.1427], ["S", "2i", 0.4315, 0.7022, 0.1993], ["Cl", "2i", 0.1163, 0.22, 0.6852], ["Cl", "2i", 0.192, 0.7145, 0.5977]], "relaxed_in": "r²SCAN+rVV10", "starting_structure": "a measured one from the Crystallography Open Database"}, "values": {"filled_shells": {"N 2p": {"electrons_per_atom": 4.2, "centre_eV": -6.17, "lower_mark_eV": -8.6, "upper_mark_eV": -2.1}, "H 1s": {"electrons_per_atom": 0.5, "centre_eV": -7.54, "lower_mark_eV": -9.3, "upper_mark_eV": -5.1}, "Cu 3d": {"electrons_per_atom": 9.3, "centre_eV": -2.24, "lower_mark_eV": -4.7, "upper_mark_eV": -0.9}, "C 2p": {"electrons_per_atom": 2.6, "centre_eV": -5.48, "lower_mark_eV": -9.7, "upper_mark_eV": -1.3}, "O 2p": {"electrons_per_atom": 4.9, "centre_eV": -4.48, "lower_mark_eV": -8.4, "upper_mark_eV": -2.3}, "S 3p": {"electrons_per_atom": 1.3, "centre_eV": -7.53, "lower_mark_eV": -8.8, "upper_mark_eV": -5.3}, "Cl 3p": {"electrons_per_atom": 5.0, "centre_eV": -3.92, "lower_mark_eV": -7.2, "upper_mark_eV": -2.1}}, "shares_within_0.3_eV_of_the_valence_band_top_percent": {"N 2p": 40, "C 2p": 37, "Cu 3d": 11, "Cl 3p": 5, "O 2p": 2, "the rest": 5}, "shares_within_0.3_eV_of_the_conduction_band_bottom_percent": {"Cu 3d": 58, "N 2p": 31, "H 1s": 1, "the rest": 10}, "shares_of_the_highest_filled_state_percent": {"C 2p": 51, "N 2p": 37, "Cl 3p": 7, "O 2p": 2, "Cu 3d": 1, "the rest": 2}, "shares_of_the_lowest_empty_state_percent": {"Cu 3d": 58, "N 2p": 29, "H 1s": 2, "the rest": 11}, "other_spins_edge_below_the_valence_band_top_eV": 0.0, "other_spins_edge_above_the_conduction_band_bottom_eV": 1.68, "top_and_bottom_have_opposite_spins": true}, "ground_state": {"method": "r²SCAN+rVV10", "program": "our DFT code", "energy_above_hull_meV_per_atom": 207, "magnetic_order": "ferromagnetic", "kind_of_order_is_decided_in_this_method": false}, "notes_on_the_results": {"notes": ["The remaining notes are on the crystal's structure and ground state.", "Its volume ends 5% smaller than in the measured structure from which it began. The calculation leaves out thermal and zero-point expansion.", "The magnetic order is undecided, since the lowest states are too close to rank with confidence. The spins lie 7.2 Å or more apart and hardly couple, so they would be paramagnetic at all but the lowest temperatures.", "The gap depends on the order: in r²SCAN+rVV10 and on the same k-points, another state, with opposed spins and no net moment, has a gap that is 0.06 eV wider."]}, "run_times": {"this_property": ["Our DFT code, r²SCAN+rVV10 single point with density of states (57 atoms, 48 k-points, 405-point k-mesh for the density of states, spin-polarised): 4.8 min on 16 vCPUs (AMD EPYC)."]}}